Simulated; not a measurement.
{"formula": "K3Sn2Br7", "space_group": "I4/mmm", "property": "refractive index and optical absorption", "method": {"name": "r²SCAN+rVV10 by independent particles, moved to HSE06's gap, without excitons, local fields, phonons or spin–orbit coupling", "program": "dft", "known_error": "In our tests on 54 crystals with direct gaps over 1.2 eV, it missed the refractive index measured below the gap by 3% on average, while Abbe numbers were about a quarter too high, and absorption near the edge was often only half the measured."}, "notes": ["The onsets share the error of HSE06's gap. In our tests on 31 oxides and halides of Zn, Cd, Ga, In, Ge, Sn or Sb, HSE06's gap was nearly always narrower than the measured one, by 0.55 eV on average.", "If this is a halide perovskite, its gap with the coupling is far too narrow: in our tests by 0.5 eV with germanium, and in static cubic cells by 1.1 to 2.1 with tin and 1.5 with lead.", "Coordinates of k are in the reciprocal axes of the conventional cell.", "The remaining notes are on the crystal's structure and ground state.", "With spin–orbit coupling a gap in r²SCAN+rVV10 is usually too narrow, so it needn't be nearer the real one than the gap without."], "caution": "Some of these results are doubtful; see the notes after them.", "values": {"refractive_index_at_long_wavelengths": 2.25, "electronic_permittivity": 5.05, "refractive_index_at_589_nm": 2.42, "refractive_index_at_589_nm_by_polarisation": {"across c": 2.53, "along c": 2.27}, "birefringence_at_long_wavelengths": 0.319, "birefringence_at_589_nm": 0.266, "abbe_number": null, "onset_of_direct_absorption_at_1_per_μm_eV": 1.24, "onset_above_band_gap_eV": 0.0, "onset_of_direct_absorption_at_10_per_μm_eV": 2.01, "direct_absorption_at_589_nm_per_μm": 12, "efficiency_of_an_ideal_solar_cell_0.5_μm_thick_by_direct_absorption_percent": 32.9}, "structure": {"cell": {"a": 5.747, "c": 27.73}, "sites": [["K", "2a", 0, 0, 0], ["K", "4e", 0, 0, 0.1771], ["Sn", "4e", 0, 0, 0.3933], ["Br", "2b", 0, 0, 0.5], ["Br", "4e", 0, 0, 0.2915], ["Br", "8g", 0, 0.5, 0.1021]], "relaxed_in": "r²SCAN+rVV10", "starting_structure": "a calculated one from the Alexandria database"}, "ground_state": {"method": "r²SCAN+rVV10", "program": "dft", "energy_above_hull_meV_per_atom": 92, "magnetic_order": "none"}, "notes_on_the_results": {"notes": ["Every transition is moved up by 0.28 eV, which makes the least direct gap 1.24 eV, as in HSE06. That is also its band gap.", "The transition across r²SCAN+rVV10's least direct gap, at the zone-boundary point k = (0.5, 0.5, 0), is allowed: its Kane energy 2|p|²/m is 3.66 eV, as a mean over polarisations (5.5 across c and 0.00 along c). Another strong transition lies only 0.05 eV higher, and isn't counted.", "Some polarisation reaches 1 per μm at 1.24 eV, and at 2.17 eV all of them do, a spread of 0.93 eV. By axis, it is first reached at 1.24 eV across c and 2.17 eV along c.", "Up to 8 eV, the mean ε₂, smoothed by 0.1 eV, has peaks of 1.9 at 1.4 eV, 3.7 at 2.8 eV, 3.8 at 3.7 eV and 3.1 at 6.1 eV.", "Light of 589 nm lies above the direct gap, so the index there is the real part of a complex one, which we haven't tested and which can change fast with the wavelength. The mean index doesn't rise from 656 nm to 486, where it is 2.40 and 2.30, so it has no Abbe number.", "Sunlight (AM1.5G) offers 38.1 mA/cm² above the band gap of 1.24 eV, of which a film 500 nm thick on a mirror, with no reflection at its front, absorbs 37.9. With only the radiative loss of a perfect absorber with that gap, a film's efficiency would be 32.9%.", "Spin–orbit coupling, which is left out, narrows the least direct gap by 0.22 eV, and may move the onsets by as much.", "The remaining notes are on the crystal's structure and ground state.", "At its size, the gap in r²SCAN+rVV10 is typically 20 to 40% too narrow, by our tests, and can be under half the real one."]}, "run_times": {"this_property": ["HSE06 single point with band energies (12 atoms, 49 k-points, bands at 2 k-points): 39 s on 16 vCPUs (Intel Xeon).", "r²SCAN+rVV10 single point with independent-particle optics (12 atoms, 72 k-points, 129 bands, k·p interpolation between the k-points): 1.7 min on 4 vCPUs (Intel Xeon).", "r²SCAN+rVV10 single point with independent-particle optics (12 atoms, 72 k-points, 1 k-point for the optics, 22 empty bands): 46 s on 4 vCPUs (Intel Xeon).", "Together these used 20 vCPU-minutes."]}}